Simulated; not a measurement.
{"step": "N2* → 2 N*", "covered_by": "NH*, 4 in the cell, or 3.9 a nm²", "face": "Ir(111)", "about": "Part of a network of reactions for the thermal atomic layer deposition of Ir on itself. The slab was cut from the crystal at rev-vdW-DF2's lattice (a = 3.859 Å), and is 11.1 Å thick, with its lowest 67% of atoms held. In rev-vdW-DF2's tests of this slab with Cl, CO and an adatom, a finer k-mesh than the energies' moved an energy of adsorption by up to 0.02 eV (1.0%), a wider cell (where the site was the same) by 0.05 eV (2.3%), and more held layers by 0.06 eV (2.9%), where the percentages are of those energies' mean size.", "method": "Plane-wave PAW DFT in our DFT code. rev-vdW-DF2 made the structures and vibrations, from starts that learned potentials proposed, and r²SCAN+rVV10, optB88-vdW and RPBE are single points on those structures. optB88-vdW is close kin to rev-vdW-DF2, so their agreement shows little. RPBE has no dispersion, so it binds large fragments too weakly, to the slab and to each other. A star marks what is adsorbed. Energies are electronic, with no zero-point energy unless they say so. PET-MAD ran with D3 dispersion. The slab is Ir96, with its lowest 64 atoms held, in a cell of 1.03 nm² by 27.5 Å, with a dipole correction. Its k-mesh is 2×2 shifted for structures and 3×3 shifted for energies, which are extrapolated from a Gaussian smearing of 0.2 eV. Each energy had a search for lower electronic states. rev-vdW-DF2's also tested for a magnet, and the other methods have spin only where it found one. In a bond or a structure the slab's atoms are marked (s) and the layer's (l), and z is from the slab's highest atom under the layer alone. Atoms count as bonded within 1.22 times the sum of their covalent radii plus 0.1 Å, and hollows of different stacking aren't told apart. Wavenumbers are with the slab held still, so by the reduced mass the stretch of a bond to one of its atoms is too low, by up to about half where that atom is much the lighter. The layer is held still too, so the stretch of a heavy atom's bond to one of its light atoms can be several times too low. The layer's copies are spectators, and whatever the equation names is added to them. Every structure has that same count, which stay whole on the slab but are arranged anew, and its energy is taken against the layer alone, as its own search arranged it, which needn't be the lowest way. What is added can squeeze the spectators into the rest of a small cell, which can cost more than on a wide face at this coverage. Only a metal atom that is added, bare or in a complex, may bond to spectators, and not if one of its ligands is their like. Any other bond to one counts as another species, and so as another step. Whether such a layer would form, or last at a process's temperature, isn't tested here. Each reactant and product is at its lowest found, in a cell of its own with the whole layer.", "the_layer_alone_in_rev-vdW-DF2": {"copies_by_their_bonds": {"N to 3 Ir": 4}}, "search": "The learned potential PET-MAD began 18 scans and 40 guesses with the bonds half made, tried tops in 112 further arrangements of the spectators, and refined the lowest. Another search began from a low pose of N2* that DFT had relaxed, and DFT also tried pulling that apart. DFT tried only the lowest few paths, and a lower one may exist. Moves between sites, of the spectators too, are taken to be faster than the step.", "known_errors": ["Against 15 barriers of small molecules on Ru, Rh, Ir and NiAl, derived from measurements (three are those of functionals that match molecular beams, one of them RPBE), the mean absolute error was 0.41 eV (46% of the mean size) in rev-vdW-DF2, 0.50 (55%) in r²SCAN+rVV10, 0.35 (39%) in optB88-vdW and 0.16 (18%) in RPBE. On average rev-vdW-DF2 put the 7 from the gas 0.56 eV (77%) too low, the 5 splittings on the surface 0.29 eV (31%) too low and the 3 recombinations 0.28 eV (22%) too high. In rev-vdW-DF2, 29 differences between them of over 0.2 eV (0.87 on average) were 58% off, and 86% had the right sign. So rev-vdW-DF2 missed our pass mark (0.2 eV and 25%, with differences under 50% off and 85% right in sign). RPBE met it. Trends between faces are barely tested. No measured case had a halogen, a precursor or a large ligand, or was on Mo or a silicide.", "That check is of clean faces. Among spectators only two values were checked, water's binding among O on Ru and CO's barrier to burning among O on Rh (with 0.44 of a layer, against the measured 0.5), and the mean absolute error was 0.18 eV (20% of the mean size) in rev-vdW-DF2, 0.33 (37%) in r²SCAN+rVV10, 0.18 (21%) in optB88-vdW and 0.27 (30%) in RPBE. These are too few for a pass.", "A lower arrangement may exist. A fragment that is no step's reactant has seldom had such a start.", "Of 161 random states and tops on covered faces, a search twice as long from another seed found one lower by over 0.1 eV for 29 (18%), by 1.12 eV at most, and only a higher one for 25. It found one for 1 of the 2 that had none.", "In 14 random cases with no spin in the narrower cells, VASP's r²SCAN+rVV10 gave the saddles' heights over their two ends within 0.008 eV of this program's on average (1.0% of their mean size), and 0.04 eV at worst."], "outcome": "The top is a saddle that was converged on DFT's forces, with a negative curvature along its mode. DFT relaxations from its two sides gave the structures before and after it. Those could stop at 0.05 eV/Å, so either may be a shelf and no true minimum.", "top_above_the_reactants_eV": {"covered": {"rev-vdW-DF2": 2.91, "r²SCAN+rVV10": 3.04, "optB88-vdW": 3.01, "RPBE": 3.22, "range": "0.31 eV, 10% of their mean size (0.13 eV without RPBE)"}, "clean": {"rev-vdW-DF2": 2.45, "r²SCAN+rVV10": 2.57, "optB88-vdW": 2.54, "RPBE": 2.76}}, "top_above_the_free_molecule_eV": {"covered": {"rev-vdW-DF2": 2.32, "r²SCAN+rVV10": 2.32, "optB88-vdW": 2.44, "RPBE": 3.13, "range": "0.81 eV, 32% of their mean size (0.12 eV without RPBE)", "signs": "agree"}, "clean": {"rev-vdW-DF2": 1.82, "r²SCAN+rVV10": 1.8, "optB88-vdW": 1.94, "RPBE": 2.59}}, "top_above_the_products_eV": {"covered": {"rev-vdW-DF2": 2.49, "r²SCAN+rVV10": 2.67, "optB88-vdW": 2.44, "RPBE": 2.41, "range": "0.26 eV, 10% of their mean size (0.23 eV without RPBE)"}, "clean": {"rev-vdW-DF2": 2.52, "r²SCAN+rVV10": 2.74, "optB88-vdW": 2.46, "RPBE": 2.38}}, "reaction_energy_eV": {"covered": {"rev-vdW-DF2": 0.42, "r²SCAN+rVV10": 0.38, "optB88-vdW": 0.57, "RPBE": 0.81, "range": "0.43 eV, 79% of their mean size (0.19 eV without RPBE)", "signs": "agree"}, "clean": {"rev-vdW-DF2": -0.07, "r²SCAN+rVV10": -0.17, "optB88-vdW": 0.08, "RPBE": 0.38}}, "rise_of_the_top_from_the_clean_face_eV": {"r²SCAN+rVV10": 0.52, "RPBE": 0.55, "signs": "agree"}, "rates": {"about": "By transition-state theory, at kT/h over the highest in free energy of the top and the two sides, with no tunnelling, diffusion or count of equivalent paths. Where two fragments meet, a constant is per site, and is to be multiplied by both coverages. The adsorbate's atoms vibrate harmonically on a rigid slab, with imaginary modes and those under 50 cm⁻¹ raised to that, which understates the entropy of what is loosely bound. They leave out the layer's own vibrations and the entropy of its arrangements.", "°C": [200, 300, 400], "forward": {"rev-vdW-DF2_zero_point_change_to_the_top_eV": -0.08, "rev-vdW-DF2_prefactor_over_the_top_at_300_°C_per_s": "9.9e+11", "log10_rate_constant_per_s": {"rev-vdW-DF2": [-18.1, -12.8, -9.1], "r²SCAN+rVV10": [-19.6, -14.1, -10.2], "optB88-vdW": [-19.2, -13.7, -9.9], "RPBE": [-21.4, -15.6, -11.5], "range": [3.3, 2.8, 2.4], "range_without_RPBE": [1.5, 1.3, 1.1]}}, "backward": {"rev-vdW-DF2_zero_point_change_to_the_top_eV": -0.05, "rev-vdW-DF2_prefactor_over_the_top_at_300_°C_per_s": "1.5e+13", "log10_rate_constant_per_s": {"rev-vdW-DF2": [-12.8, -8.2, -5.0], "r²SCAN+rVV10": [-14.8, -9.9, -6.4], "optB88-vdW": [-12.3, -7.8, -4.6], "RPBE": [-12.1, -7.6, -4.5], "range": [2.7, 2.3, 1.9], "range_without_RPBE": [2.5, 2.1, 1.8]}}, "from_the_gas": {"about": "Of an ideal gas that is trapped at every collision, and then either leaves or takes this step, on 15 sites a nm². It assumes a free way to where the path begins, which may be a ready hole in the layer, so the real chance may be orders of magnitude lower.", "collisions_per_site_and_s_at_10_Pa": [15000.0, 14000.0, 13000.0], "log10_chance_per_collision_if_the_way_in_is_free": {"rev-vdW-DF2": [-28.2, -23.8, -20.8], "r²SCAN+rVV10": [-28.2, -23.8, -20.7], "optB88-vdW": [-29.5, -24.9, -21.7], "RPBE": [-36.8, -31.0, -26.8], "range": [8.6, 7.2, 6.1], "range_without_RPBE": [1.3, 1.1, 1.0]}}}, "in_rev-vdW-DF2": {"apart": {"N2*": "N to 1 Ir", "N*": "N to 3 Ir"}, "along_the_path": {"before": {"eV_against_the_top_on_the_structures_mesh": -1.89, "parting_N1–N2_Å": 1.16, "bonded": "N to 1 Ir (×2)"}, "top": {"eV_against_the_top_on_the_structures_mesh": 0.0, "parting_N1–N2_Å": 1.8, "bonded": "N to 2 Ir; N to 3 Ir"}, "after": {"eV_against_the_top_on_the_structures_mesh": -2.05, "parting_N1–N2_Å": 2.83, "bonded": "N to 3 Ir (×2)"}}, "at_the_top": {"bonds_to_the_slab_Å": {"N1–Ir(s)": [1.92, 2.03], "N2–Ir(s)": [1.95, 2.04, 2.38]}, "own_bonds_Å": {"N1–N2": 1.8}, "bader_charge_e": -1.1, "bader_charges_e": {"N1": -0.52, "N2": -0.58}, "work_function_eV": {"the_layer_alone": 4.2, "with_it": 4.41}, "wavenumbers_cm-1": "589i 217 373 413 555 572", "to_the_nearest_spectators_Å": ["N1–N(l) 3.44", "N2–N(l) 4.55", "N1–N(l) 5.10"], "structure_Å": "N1 0.00 0.00 1.46; N2 -1.02 -1.48 1.29; Ir(s) -1.44 0.07 0.03; Ir(s) 1.33 -0.06 0.07; Ir(s) 0.00 -2.42 -0.07; Ir(s) -2.75 -2.38 -0.07; N(l) 1.33 3.16 1.18; N(l) -5.50 -0.68 1.25; N(l) 3.98 -3.19 1.25"}}, "run_times": ["a search for a fragment's layers with the learned potential PET-MAD (136 atoms): 1,955 s on 16 vCPUs (AMD EPYC).", "anneals by molecular dynamics, and relaxations with a learned potential, and not DFT (104 atoms): 105 s on one shared H100.", "relaxations with a learned potential, and not DFT (104 atoms): 1 s on one shared H100.", "rev-vdW-DF2 relaxation of a slab in our DFT code, 5 runs (104 atoms): 64 to 160 s each on 16 vCPUs (AMD EPYC, Intel Xeon).", "rev-vdW-DF2 single point on a slab in our DFT code, with a search for lower electronic states, 3 runs (104 to 106 atoms): 67 to 664 s each on 16 vCPUs (AMD EPYC, Intel Xeon).", "a search for a fragment's poses with the learned potential PET-MAD (98 atoms): 188 s on 16 vCPUs (AMD EPYC).", "a search for a step's saddles with the learned potential PET-MAD, 3 runs (98 to 106 atoms): 772 to 1,780 s each on 16 vCPUs (AMD EPYC, Intel Xeon).", "a search for a fragment's poses among spectators with the learned potential PET-MAD (106 atoms): 209 s on 16 vCPUs (Intel Xeon).", "rev-vdW-DF2 search for a saddle and its ends in our DFT code, with the learned potential PET-MAD choosing the steps, 3 runs (106 atoms): 768 to 2,137 s each on 16 vCPUs (AMD EPYC, Intel Xeon).", "r²SCAN+rVV10 single point on a slab in our DFT code, with a search for lower electronic states, 2 runs (104 to 106 atoms): 235 to 288 s each on 16 vCPUs (AMD EPYC).", "optB88-vdW single point on a slab in our DFT code, with a search for lower electronic states, 2 runs (104 to 106 atoms): 59 to 69 s each on 16 vCPUs (AMD EPYC).", "RPBE single point on a slab in our DFT code, with a search for lower electronic states, 2 runs (104 to 106 atoms): 54 to 277 s each on 16 vCPUs (AMD EPYC, Intel Xeon).", "rev-vdW-DF2 force constants of an adsorbate by finite differences in our DFT code (106 atoms): 586 s on 16 vCPUs (Intel Xeon)."]}